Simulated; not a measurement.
{"formula": "Mg2AlSbO6", "space_group": "R3", "property": "Seebeck coefficient against doping and temperature", "of": {"carriers": "holes"}, "method": {"name": "Boltzmann equation at a constant relaxation time, on r²SCAN's bands with spin–orbit coupling", "program": "The DFT code and BoltzTraP2 26.3.1", "known_error": "In our only tests with gaps over 1 eV in r²SCAN, on three oxides and TiCoSb, whose gaps reach 2.2 eV, it fell short of all 14 measured coefficients, typically by a third."}, "notes": ["BoltzTraP2 interpolated the bands from 205 k-points that symmetry leaves distinct, and misses further points near the edges by about 2 meV.", "Each mass is that of one parabolic band with as many holes and the same conductivity or Seebeck coefficient.", "The values without an axis are for grains of all orientations side by side.", "While one sign of carrier conducts, the coefficient depends on how the relaxation time changes with energy, and not on its length. The second set of values has scattering in proportion to the density of states, which in doped crystals missed measurements by more, nearly always falling short, and sometimes had the wrong sign.", "Doping only moves the Fermi level in the static crystal's bands, which is crude at 10²¹ per cm³. Phonon drag and polarons are left out, and whether the crystal can be so doped or so heated isn't calculated.", "The remaining notes are on the crystal's structure and ground state.", "The gap in r²SCAN is typically 20 to 30% too narrow, by our tests."], "caution": "Some of these results are doubtful; see the notes after them.", "values": {"net_doping_per_cm3": [1e+18, 1e+19, 1e+20, 1e+21], "seebeck_coefficient_microvolt_per_K": {"300 K": [748, 550, 353, 169], "600 K": [840, 642, 444, 251], "900 K": [888, 690, 491, 295]}, "seebeck_coefficient_with_scattering_by_density_of_states_microvolt_per_K": {"300 K": [692, 494, 300, 132], "600 K": [786, 588, 390, 198], "900 K": [835, 637, 438, 242]}, "seebeck_coefficient_by_axis_microvolt_per_K": {"a": {"300 K": [735, 537, 341, 158], "600 K": [834, 636, 438, 247], "900 K": [886, 688, 490, 294]}, "c": {"300 K": [768, 569, 372, 183], "600 K": [848, 650, 452, 256], "900 K": [890, 692, 493, 296]}}, "conductivity_over_relaxation_time_1e18_per_ohm_m_s": {"300 K": [0.0078, 0.078, 0.77, 6.9], "600 K": [0.0061, 0.061, 0.61, 5.8], "900 K": [0.005, 0.05, 0.49, 4.8]}, "conductivity_over_relaxation_time_by_axis_1e18_per_ohm_m_s": {"a": {"300 K": [0.007, 0.07, 0.68, 5.8], "600 K": [0.005, 0.05, 0.5, 4.8], "900 K": [0.004, 0.04, 0.4, 3.9]}, "c": {"300 K": [0.0095, 0.095, 0.94, 9.2], "600 K": [0.0083, 0.083, 0.82, 8.0], "900 K": [0.0068, 0.068, 0.68, 6.7]}}, "fermi_level_below_the_valence_band_top_eV": {"300 K": [-0.16, -0.1, -0.04, 0.03], "600 K": [-0.39, -0.27, -0.15, -0.02], "900 K": [-0.63, -0.46, -0.28, -0.09]}, "conductivity_mass_in_electron_masses": {"300 K": [3.6, 3.6, 3.7, 4.1], "600 K": [4.6, 4.6, 4.6, 4.8], "900 K": [5.7, 5.7, 5.7, 5.9]}, "seebeck_mass_in_electron_masses": {"300 K": [7.2, 7.2, 7.2, 7.3], "600 K": [7.3, 7.4, 7.4, 7.4], "900 K": [7.1, 7.1, 7.1, 7.0]}, "highest_power_factor_over_relaxation_time_1e10_W_per_m_K2_s": {"300 K": 20, "600 K": 37, "900 K": 42}, "doping_at_that_power_factor_per_cm3": {"300 K": 1e+21, "600 K": 1e+21, "900 K": 1e+21}, "seebeck_coefficient_at_that_power_factor_microvolt_per_K": {"300 K": 169, "600 K": 251, "900 K": 295}, "gap_of_these_bands_eV": 4.15}, "structure": {"cell": {"a": 5.072, "c": 13.479}, "sites": [["Mg", "3a", 0, 0, 0], ["Mg", "3a", 0, 0, 0.4996], ["Al", "3a", 0, 0, 0.2111], ["Sb", "3a", 0, 0, 0.7088], ["O", "9b", 0.0453, 0.6994, 0.2784], ["O", "9b", 0.0508, 0.3579, 0.7806]], "relaxed_in": "r²SCAN", "starting_structure": "a calculated one from the Alexandria database"}, "ground_state": {"method": "r²SCAN", "program": "dft", "energy_above_hull_meV_per_atom": 33, "magnetic_order": "none"}, "notes_on_the_results": {"notes": ["The bands have a gap of 4.15 eV, against a gap of 4.15 eV without spin–orbit coupling.", "Within 0.3 eV of their top, the valence bands have maxima at a point near k = (0.14, 0.14, 0.07) (6 valleys), at Γ (one valley, 0.15 eV lower) and at the zone-boundary point k = (0, 0.5, 1) (3 valleys, 0.18 eV lower). Here k is in the reciprocal axes of the conventional cell. Valleys with a barrier of under 15 meV between them count as one.", "The highest power factor is sought among the dopings of 10¹⁷ to 10²¹ per cm³ that give the coefficient the carriers' own sign, and leave the Fermi level within 0.5 eV of the gap. At 300, 600 and 900 K it is still rising at one of those limits."]}, "run_times": {"this_property": ["r²SCAN+SOC single point with band energies, 3 runs (10 atoms, 98 k-points): from 8 s (bands at 27 k-points) to 14 s (bands at 136 k-points) on 16 vCPUs (AMD EPYC), summing to 35 s.", "BoltzTraP2, band interpolation and Boltzmann transport (10 atoms, 16 bands, 205 irreducible k-points): 14 s on 4 vCPUs (Intel Xeon).", "BoltzTraP2, band interpolation and search for valleys (10 atoms, 16 bands, 205 irreducible k-points): 5 s on 4 vCPUs (Intel Xeon).", "Together these used 11 vCPU-minutes."]}}